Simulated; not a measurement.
{"formula": "Bi2S6O21", "space_group": "P-1", "property": "point defect", "of": {"defect": "F on O's site", "site": ["O", "2i", 0.2477, 0.7121, 0.0296]}, "method": {"name": "r²SCAN+rVV10 supercell at one k-point, searched from several starting structures in PBEsol, corrected for its size, and set against HSE06's band edges", "program": "VASP 6.6.1, with our DFT code for the band edges and the permittivity, and pydefect 0.10.1 for the correction"}, "notes": ["Only the nearest neighbours are listed, so longer bonds may be left out.", "The remaining notes are on the crystal's structure and ground state.", "A crystal with this formula and space group has been made, but this one began from another, predicted structure, and needn't have the same arrangement of atoms.", "Without spin–orbit coupling, a wide gap in r²SCAN+rVV10 of an oxide of Bi is typically within about 10% of the measured edge of absorption.", "With spin–orbit coupling a gap in r²SCAN+rVV10 is usually too narrow, so it needn't be nearer the real one than the gap without."], "caution": "Some of these results are doubtful; see the notes after them.", "values": {"stable_charges": null, "transition_levels": null, "formation_energy_with_fermi_level_at_valence_band_top_eV": null, "formation_energy_with_fermi_level_in_mid_gap_eV": null}, "structure": {"cell": {"a": 6.54, "b": 10.185, "c": 11.474, "alpha": 91.13, "beta": 97.35, "gamma": 94.39}, "sites": [["Bi", "2i", 0.0906, 0.0944, 0.2668], ["Bi", "2i", 0.3416, 0.4136, 0.7239], ["S", "2i", 0.0838, 0.8098, 0.4493], ["S", "2i", 0.1296, 0.446, 0.2349], ["S", "2i", 0.1658, 0.1698, 0.9296], ["S", "2i", 0.2218, 0.6736, 0.9089], ["S", "2i", 0.4247, 0.0672, 0.7746], ["S", "2i", 0.4673, 0.702, 0.5419], ["O", "2i", 0.0169, 0.5118, 0.6894], ["O", "2i", -0.0118, 0.0975, 0.8615], ["O", "2i", 0.0052, 0.4216, 0.1068], ["O", "2i", 0.029, 0.7978, 0.5672], ["O", "2i", 0.0706, 0.2474, 0.6423], ["O", "2i", 0.166, 0.9414, 0.4234], ["O", "2i", 0.1878, 0.7776, 0.8245], ["O", "2i", 0.1698, 0.165, 0.0545], ["O", "2i", 0.2127, 0.3225, 0.2698], ["O", "2i", 0.2107, 0.302, 0.8885], ["O", "2i", 0.2477, 0.7121, 0.0296], ["O", "2i", 0.2681, 0.7153, 0.4406], ["O", "2i", 0.2396, 0.0076, 0.7032], ["O", "2i", 0.2905, 0.5474, 0.2191], ["O", "2i", 0.3686, 0.5831, 0.8756], ["O", "2i", 0.381, 0.6272, 0.6325], ["O", "2i", 0.4115, 0.0191, 0.2044], ["O", "2i", 0.364, 0.0869, 0.9072], ["O", "2i", 0.4058, 0.3741, 0.5253], ["O", "2i", 0.4472, 0.1668, 0.4233], ["O", "2i", 0.5107, 0.803, 0.2637]], "relaxed_in": "r²SCAN+rVV10", "starting_structure": "a calculated one from the Alexandria database"}, "ground_state": {"method": "r²SCAN+rVV10", "program": "our DFT code", "energy_above_hull_meV_per_atom": 0, "magnetic_order": "none"}, "notes_on_the_results": {"notes": ["Charges from +1 to −1 were calculated, in a supercell of 116 atoms whose images lie 11.7 Å apart. There, at one mean-value k-point, away from Γ, VASP relaxed 13 defect structures with PBEsol, and then, with r²SCAN+rVV10, the best at each charge that the defect held. A relaxation stops, often at its first step in the second functional, once it is predicted to gain under 4 meV more in the first or 8 meV in the second, and that gain is counted. One that runs out of steps may have up to 50 meV left. The size correction (after Kumagai and Oba) uses a static permittivity of 10.0 to 16.1 by axis. Of three sites it is on the one that is lowest at a charge of +1, by 0.14 and 0.35 eV in PBEsol. Its other charges were started only there, and on another site its levels may differ. Of the 21 sites that O has, only three were calculated.", "The band edges are HSE06's, by our DFT code, 6.0 eV apart. Aligned by the mean electrostatic potential, HSE06's valence-band top lies 0.75 eV below r²SCAN+rVV10's, and its conduction-band bottom 0.34 eV above r²SCAN+rVV10's, whose gap is 4.92 eV with the supercell's settings. These values leave out spin–orbit coupling, which narrows the ground state's gap by 1.12 eV. Unless it is said below, a deep level stays put while those edges move, so its depth changes by that edge's shift.", "The defect's levels aren't settled, since at a charge of −1 a run didn't finish or didn't settle.", "The study goes on without counting those runs of the defect, so none of the numbers below is settled. As the Fermi level rises through the gap, the defect's charge goes from +1 to −1. (+1/−1) lies 2.78 eV above the valence-band top and 3.24 eV below the conduction-band bottom. It takes more than one electron at once (negative U), and there the charge 0 lies 0.33 eV higher with its hole self-trapped (and its self-interaction taken out). A missing state could only deepen the donor level.", "At a charge of +1, it has 1 S at 1.53 Å, where O had 1 S at 1.42 Å. At a charge of −1, it has 1 S at 1.64 Å, where O had 1 S at 1.42 Å, and one S atom has moved 1.0 Å off its site.", "Formation energy, not settled: 0.46 eV with the Fermi level in mid-gap (−2.09 eV at the valence-band top and −2.55 eV at the conduction-band bottom), under the conditions of growth that favour the defect most, with chemical potentials, counted from the elements at 0 K, of −2.52 eV for F and −1.65 eV for O, in equilibrium with elemental S, solid BiF₃ from the Materials Project and solid SO₂F₂ from the Materials Project. Where the energy is below zero, the defect would form until it had moved the Fermi level.", "At a charge of 0 the defect can capture an electron from the conduction-band bottom, which frees 3.57 eV. Its luminescence isn't settled, since its levels aren't, so these numbers are only for information. The atoms then move, by 6.3 amu^½ Å in mass-weighted distance, and give 1.73 eV to phonons, so the emission peaks at 1.85 eV. Of that relaxation, 0.48 eV is the correction for the cell's size, mostly for the ions' polarisation beyond it. The motion and its forces are only those within the cell. By the forces that set off that motion, the phonons' mean energy is 79 meV, and so the Huang–Rhys factor is 22. That makes the band 0.87 eV wide at half its height in the cold, and 0.91 eV at 300 K. The two states' parabolas cross 0.49 eV up, which is the classical barrier to capture without light. Any error in HSE06's gap passes into these energies. This capture is at the level (0/−1), 2.45 eV above the valence-band top and 3.57 eV below the conduction-band bottom. That isn't among the levels above, since the state at a charge of 0 misses being stable by 0.33 eV where it comes nearest. In that state the hole traps itself. 32% of its orbital is on one S, with 46% in all on two O and 13% on one F nearby. The S's 2 bonds to O, of 1.49 Å, shorten by 0.05 Å, and its bond to F, of 1.64 Å, shortens by 0.06 Å. At one O, the angle between its two bonds closes from 145° to 134°.", "At a charge of −1 at least one starting structure didn't settle, or rearranged the whole cell, and is left out.", "The remaining notes are on the crystal's structure and ground state.", "The crystal's relaxation moved far from the starting structure.", "The crystal's strongest bonds, judged by their lengths, formed layers before its relaxation, and now form a three-dimensional network.", "The ground state's band edges weren't searched for again with spin–orbit coupling, so its gap with that may be too wide."], "on_the_method": {"known_error": "Twenty donors' levels were 0.15 eV from measured ones on average, but the seven deeper than 0.1 eV were 0.4 off and the worst 1.4; formation energies were 0.5 eV off for Schottky and Frenkel pairs, nearly all in halides, and a like calculation of neutral oxygen vacancies was 0.8 eV off."}}, "run_times": {"this_property": ["Our DFT code, r²SCAN single point, 2 runs (58 atoms): 14 s (16 k-points) and 39 s (60 k-points) on 16 vCPUs (AMD EPYC).", "Our DFT code, r²SCAN single point with band energies, 2 runs (58 atoms, 16 k-points): 20 s (bands at 14 k-points) and 51 s (bands at 63 k-points) on 16 vCPUs (AMD EPYC).", "Our DFT code, HSE06 single point with band energies (58 atoms, 8 k-points, bands at 1 k-point): 5.6 min on 32 vCPUs (AMD EPYC).", "Our DFT code, r²SCAN single point with band energies (58 atoms, 32 k-points, bands at 4 k-points): 27 s on 16 vCPUs (AMD EPYC).", "Our DFT code, r²SCAN DFPT Γ-point phonons, permittivity and Born charges with their ground state (58 atoms, 16 k-points, further k-points of its own for the field's response): 5.2 min on 16 vCPUs (AMD EPYC).", "pydefect, finite-size charge corrections, 18 runs: 3 to 9 s each on 4 vCPUs, summing to 94 s.", "Its runs, timed or not, include those on the perfect crystal, and any on an element, but not those behind its hull of competing phases."]}}